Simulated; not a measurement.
{"formula": "YCu4P2", "space_group": "P4_2/mnm", "property": "optical response and colour of a metal", "method": {"name": "r²SCAN", "program": "dft", "known_error": "In our tests on 21 metals, its reflectance near 633 nm missed the measured one by 4 percentage points in the median, but by 19 to 28 in copper, TiN and AuAl₂, and in an earlier test by 38 in VN."}, "notes": ["The spectrum is that of independent particles, without local fields or spin–orbit coupling. The free electrons' damping isn't calculated, but taken as 0.1 eV. The transitions between bands are smeared by 0.1 eV, and their lifetimes, which would smooth peaks and dips, are left out.", "A reflectance is a flat surface's at normal incidence, and the colour is that of its mirror reflection in daylight. They and ε are means over polarisations. The film is free-standing and has that mean ε, and the sunlight is AM1.5G. The sphere is far smaller than the wavelength, and a value for a range is a mean over photon energy. The dip is the lowest clear local minimum from 390 to 750 nm, and its place is only rough.", "r²SCAN puts the filled d bands of Cu too high, so any transitions from them begin too low, in a true metal by some tenths of an eV.", "The lowest plasmon is taken as the first energy at which ε₁ rises through zero with an ε₂ under 2, or under 5 if that zero is sharp. The strongest peak of energy loss can lie far higher. Over 8 eV ε₁ often grazes zero, so the plasmon can be many eV wide, and another zero could have counted. Its energy hasn't been tested against measurement."], "structure": {"cell": {"a": 7.209, "c": 3.779}, "sites": [["Y", "2a", 0, 0, 0], ["Cu", "8i", 0.164, 0.5839, 0], ["P", "4f", 0.2869, 0.2869, 0]], "relaxed_in": "r²SCAN", "starting_structure": "a calculated one from the Alexandria database"}, "values": {"unscreened_plasma_energy_of_free_electrons_eV": 4.24, "least_unscreened_plasma_energy_over_polarisations_eV": 3.98, "polarisation_of_plasmon_and_onset": "none, as they are those of the mean ε", "lowest_plasmon_eV": 17.0, "interband_onset_eV": null, "reflectance_percent": {"450 nm": 51, "550 nm": 44, "633 nm": 41, "650 nm": 43}, "permittivity_at_633_nm": {"ε1": 5.6, "ε2": 13}, "dip_in_reflectance": {"wavelength_nm": 600, "reflectance_percent": 39}, "interband_ε2": {"0.5 eV": 17, "0.75 eV": 18, "1 eV": 11, "1.25 eV": 11, "1.5 eV": 16, "2 eV": 12, "3 eV": 14, "5 eV": 7.8}, "colour_CIELAB": {"L*": 72, "a*": -3, "b*": -7, "C*": 8}, "sunlight_absorbed_by_an_opaque_piece_percent": 51, "daylight_through_a_10_nm_film_percent": 28, "width_of_hyperbolic_range_eV": 0.0, "absorption_of_a_small_sphere_in_water_um2_per_um3": {"400 to 700 nm": 13, "700 to 1350 nm": 7.1}, "mean_interband_ε2_from_800_to_2500_nm": 14}, "ground_state": {"method": "r²SCAN", "program": "dft", "energy_above_hull_meV_per_atom": 0, "magnetic_order": "none"}, "notes_on_the_results": {"notes": ["The free electrons' plasma energy is 4.24 eV (4.4 across c and 4.0 along c). The mean ε₁ first rises through zero at 1.07 eV, but with an ε₂ of 11 that is too damped to count as a plasmon. The lowest zero that is sharp, or has little loss, is the plasmon at 17.00 eV.", "Up to 8 eV, the mean ε₂ of the transitions between bands has local peaks of 17 at 1.6 eV and 20 at 2.5 eV. It is already over 1 at 0.3 eV, the lowest energy that is looked at, so no onset is given. A clear window, in which it stays under 1 just above the plasmon, is looked for only where the plasmon lies under 5 eV.", "At 633 nm, depending on the polarisation, it reflects 44% across c and 36% along c, a contrast of 8 points.", "Between 0.5 and 5 eV, a small sphere of it in water absorbs with its most prominent peak at 1.09 eV, where its cross-section for each volume is 9.2 μm² per μm³ and ε is −2.9 + 8.8i for the polarisation that absorbs most. By 5 eV that cross-section has risen further, to 54. The sphere's plasmon needs ε₁ near −3.5 and a small ε₂.", "From 5.82 eV to 6.54 eV, ε₁ is negative for one polarisation and positive for another, and that is the widest of several such stretches. But to count as hyperbolic it has to be larger in size than ε₂ in both, and no such range is 0.05 eV wide. Within that stretch it comes nearest at 6.08 eV, where ε is 0.55 + 7.1i across c and −0.89 + 7.4i along c."]}, "run_times": {"this_property": ["r²SCAN single point with independent-particle optics (14 atoms, 300 k-points, 150-point k-mesh for the optics, 169 bands, k·p interpolation between the k-points): 1.7 min on 4 vCPUs (AMD EPYC)."]}}